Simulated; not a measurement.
{"material": "amorphous SiO₂/largely crystalline HfO₂ with an oxide layer of 50% La and 50% Na, at 10.9×10¹⁴ cations/cm²", "family": "thinner and thicker dipole layers between amorphous silica and largely crystalline hafnia", "design": {"dopant": "Na", "codopant": "La", "share": 50, "cations": 12}, "added_cations_1e14_per_cm2": {"La": 5.44, "Na": 5.44}, "method": "Learned potentials made this structure. NEP89 quenched the two films, and PET-MAD relaxed them, and then, with every mass set to 25 u, melted the middle of the stack at 5000 K, held it at 3200 K for 4.5 ps, cooled it to 1400 K in 9 ps and then to 100 K, and relaxed it. r²SCAN at 500 eV (PAW, Γ point, dipole correction) then relaxed it for up to 12 steps, towards 0.12 eV/Å. Atoms tagged 0 stayed where the potentials put them, and those tagged 2 moved as one body. The undoped stacks' and crystalline oxides' values were calculated beforehand in the DFT code, with the same PAW files. A threshold shift is the vacuum step of a blank, which is the same stack with a layer of HfO₂, less this stack's. The blank's layer has as many cations as this one. What HSE06 adds to the blank is taken from a blank with eight. No cell was tested for whether bonds still join the silica to the hafnia.", "check_against_measurements": "At this dose the method failed its check. With La, Al and Y, mean shifts from the blank were 0.37 V off, where predicting no shift gives 0.29, though the three came out in the measured order. From the stack with no layer, which wasn't the check's zero, they were 0.20 V off. The measured values were interpolated or scaled from other doses, and the other elements and quantities are unchecked at this one. Measured with La alone, in other stacks: −55 mV for each 10¹⁴/cm² (Suarez-Segovia et al., IEEE Electron Device Letters), and −0.35 V from a cap of unknown dose (Sato et al., VLSI Symposium 2008). No measured shift was compared for Na.", "limits": "There is no silicon channel, gate metal or fixed charge, and the layer was put at the interface by hand. The potentials have no explicit long-range electrostatics. PET-MAD's energies favour large dipoles more than r²SCAN's do, so it probably exaggerates differences between layers. The slab's free faces can set its gap. The melt's height is fixed by an assumed volume for each oxide, which the added thickness mostly repeats.", "note": "This is one small glass. Its step scatters from glass to glass by 0.6 to 1.2 V, depending on the layer, so only the mean of many is a prediction. A state's shares are as the DFT code divides it among the atoms, and another division would give other shares.", "zero_of_the_shifts": "The blank only adds HfO₂ to HfO₂, which should shift nothing, yet its vacuum step lies 0.41 ± 0.05 V from that of the stack with no layer, for an unknown cause. So the zero of these shifts is unsure by about that much, and those from the blank were mostly more negative than the measured ones.", "threshold_shift_of_all_cells_V": {"mean": -1.613, "standard_error": 0.081, "cells": 126, "mean_from_the_stack_with_no_layer": -1.198}, "r2SCAN": {"vacuum_step_hafnia_less_silica_eV": 0.302, "slab_gap_eV": 3.668, "highest_filled_state_shares": {"O": 0.93, "Si": 0.0, "Hf": 0.04, "Na": 0.01, "La": 0.03}, "lowest_empty_state_shares": {"O": 0.65, "Si": 0.31, "Hf": 0.0, "Na": 0.03, "La": 0.01}, "threshold_shift_V": -1.711, "largest_force_left_eV_per_angstrom": 0.159, "dopants": {"La": {"effective_coordination_number": 5.45, "oxygen_bond_angstrom": 2.435, "share_of_its_oxygens_on_Si": 0.47, "share_of_its_oxygens_on_Hf": 0.6}, "Na": {"effective_coordination_number": 4.28, "oxygen_bond_angstrom": 2.355, "share_of_its_oxygens_on_Si": 0.48, "share_of_its_oxygens_on_Hf": 0.52}}, "Si_O_Si_bridges": 41, "oxygens_on_one_Si": 14, "O_O_bonds": 0}, "structure_from_the_learned_potentials": {"cell_angstrom": [10.5, 10.5, 30.0], "elements": "O O Si O O O O O O O Si O O O Si Si O O Si Si O O Si Si O O Si O Si Si O Si Si Si Si Si O Si Si O Si O Si O O O O O Si O O O O O O Si O O O O O O O Si O O Si O O O O O Hf O O Hf O O O O O Hf Hf Hf O Hf O O O O Hf O O O Hf O O Hf Hf O O O O O O O Hf O O O Hf Hf Hf O O O O O O O O Hf O O O Hf Hf Hf O Hf O Hf O O Hf O O O O Hf Hf Hf O O Na O Na O La O O La O Na O La La Na La O Na La O O O Na O O", "tags": "010111010010110100001001011111000111000000000101000011110111110111111000211212212211112222212211112211211212211121122121221121121222211211221221111111111111111111111111", "positions_angstrom": [[8.918, 8.432, 8.381], [1.774, 8.434, 11.301], [9.775, 1.052, 7.148], [7.725, 9.971, 10.081], [0.075, 8.611, 13.314], [5.829, 0.615, 11.407], [4.837, 8.443, 7.979], [9.768, 8.724, 10.914], [6.283, 1.078, 8.595], [0.777, 1.049, 6.56], [7.386, 7.174, 12.24], [5.702, 6.305, 5.551], [0.854, 0.3, 10.856], [4.694, 6.719, 9.961], [7.134, 6.383, 6.423], [2.31, 1.584, 13.114], [3.78, 4.45, 5.296], [2.109, 9.531, 5.435], [1.842, 8.138, 6.277], [5.511, 2.351, 7.95], [0.355, 6.34, 11.56], [2.535, 3.349, 7.25], [4.111, 5.93, 5.947], [8.724, 3.343, 10.431], [6.579, 3.515, 7.727], [0.798, 1.311, 13.571], [0.456, 1.508, 9.868], [4.872, 3.453, 11.721], [0.323, 7.861, 11.886], [8.493, 8.566, 9.931], [4.159, 5.885, 7.571], [8.142, 3.76, 7.449], [2.794, 3.078, 8.819], [2.996, 3.676, 17.171], [3.441, 4.024, 11.452], [8.542, 4.643, 13.4], [8.94, 2.442, 6.848], [2.239, 0.499, 6.134], [9.228, 8.556, 6.791], [8.087, 7.658, 6.021], [5.133, 6.892, 8.414], [8.111, 5.044, 6.424], [3.501, 2.99, 5.985], [4.367, 2.756, 9.018], [4.866, 2.257, 6.475], [10.273, 2.754, 10.642], [2.849, 6.98, 5.628], [2.379, 3.033, 12.284], [3.508, 9.333, 8.309], [3.264, 0.193, 7.415], [6.653, 6.576, 7.965], [2.259, 8.384, 7.846], [7.665, 7.342, 10.611], [9.849, 4.045, 14.098], [3.424, 5.606, 11.951], [2.265, 9.926, 11.036], [0.204, 7.961, 6.333], [2.63, 4.219, 9.979], [7.816, 2.019, 10.486], [6.002, 6.293, 12.278], [7.379, 8.65, 12.92], [4.2, 3.264, 16.122], [8.663, 4.085, 8.96], [6.778, 0.793, 10.156], [3.322, 9.824, 9.821], [8.461, 4.17, 11.774], [4.582, 6.754, 11.629], [1.85, 1.871, 9.208], [8.441, 6.29, 13.127], [9.102, 10.183, 6.539], [2.8, 1.732, 5.203], [9.939, 0.973, 8.768], [10.344, 8.077, 24.371], [5.122, 10.49, 21.163], [0.408, 0.814, 19.018], [6.844, 2.83, 24.373], [1.448, 3.148, 20.447], [1.597, 4.123, 24.745], [3.344, 1.354, 22.983], [5.315, 8.088, 20.149], [10.342, 9.329, 22.787], [3.344, 2.828, 24.371], [7.29, 0.493, 16.393], [10.449, 7.581, 20.914], [1.839, 0.485, 16.343], [8.612, 8.243, 17.697], [8.594, 1.684, 24.797], [3.344, 6.605, 22.985], [6.845, 6.604, 22.985], [8.592, 9.373, 24.745], [8.594, 5.492, 23.272], [2.138, 0.295, 21.133], [10.345, 6.607, 22.981], [1.593, 1.682, 24.795], [3.9, 1.044, 16.257], [4.586, 2.66, 20.399], [4.122, 9.6, 15.453], [10.118, 4.116, 20.471], [3.344, 8.078, 24.372], [5.094, 1.682, 24.797], [1.982, 8.081, 17.017], [8.477, 1.828, 17.401], [10.343, 1.356, 22.984], [4.242, 8.174, 12.228], [7.626, 10.079, 18.776], [5.095, 6.932, 24.797], [6.823, 6.435, 20.154], [6.843, 9.328, 22.788], [10.343, 4.079, 22.791], [8.438, 2.735, 20.339], [6.887, 9.54, 20.655], [8.989, 1.083, 19.287], [6.845, 8.077, 24.372], [6.953, 7.143, 18.271], [3.451, 1.604, 14.23], [5.09, 4.123, 24.746], [8.59, 4.124, 24.747], [7.282, 4.247, 14.301], [6.844, 1.355, 22.985], [1.562, 3.785, 16.373], [8.596, 6.932, 24.797], [5.094, 0.242, 23.272], [8.482, 0.194, 21.135], [1.807, 8.131, 20.841], [3.344, 4.078, 22.787], [2.759, 1.822, 20.002], [6.34, 3.496, 20.737], [1.593, 0.242, 23.27], [5.379, 5.329, 21.182], [5.094, 5.492, 23.273], [5.093, 9.372, 24.745], [8.592, 0.243, 23.272], [6.844, 4.077, 22.789], [9.799, 9.769, 16.98], [3.443, 9.225, 20.685], [1.592, 9.373, 24.743], [10.003, 4.515, 18.594], [8.574, 5.466, 21.142], [3.344, 9.327, 22.788], [10.344, 2.828, 24.373], [1.172, 9.744, 17.796], [1.593, 5.493, 23.273], [1.593, 6.932, 24.797], [3.128, 9.921, 18.818], [1.906, 9.02, 14.853], [9.35, 6.785, 16.64], [0.586, 4.353, 12.307], [2.918, 0.278, 12.244], [4.926, 8.558, 17.41], [7.19, 8.992, 16.26], [5.924, 1.239, 15.036], [10.437, 2.172, 15.794], [6.755, 4.605, 19.222], [3.218, 4.946, 20.377], [8.635, 0.747, 14.76], [9.277, 0.048, 12.815], [5.238, 9.939, 13.349], [1.957, 6.464, 9.934], [0.916, 6.031, 17.56], [10.318, 8.017, 18.962], [8.852, 7.818, 14.738], [5.34, 3.295, 14.025], [5.412, 0.355, 17.401], [0.841, 5.771, 20.836], [3.031, 2.216, 17.991], [8.017, 4.863, 17.383], [8.166, 7.947, 20.677], [3.121, 5.007, 18.052]]}, "structure_after_r2SCAN": {"cell_angstrom": [10.5, 10.5, 30.0], "elements": "O O Si O O O O O O O Si O O O Si Si O O Si Si O O Si Si O O Si O Si Si O Si Si Si Si Si O Si Si O Si O Si O O O O O Si O O O O O O Si O O O O O O O Si O O Si O O O O O Hf O O Hf O O O O O Hf Hf Hf O Hf O O O O Hf O O O Hf O O Hf Hf O O O O O O O Hf O O O Hf Hf Hf O O O O O O O O Hf O O O Hf Hf Hf O Hf O Hf O O Hf O O O O Hf Hf Hf O O Na O Na O La O O La O Na O La La Na La O Na La O O O Na O O", "tags": "010111010010110100001001011111000111000000000101000011110111110111111000211212212211112222212211112211211212211121122121221121121222211211221221111111111111111111111111", "positions_angstrom": [[8.918, 8.432, 8.381], [1.743, 8.396, 11.131], [9.775, 1.052, 7.148], [7.644, 9.959, 10.046], [0.165, 8.561, 13.217], [5.783, 0.765, 11.354], [4.837, 8.443, 7.979], [9.725, 8.732, 10.881], [6.283, 1.078, 8.595], [0.777, 1.049, 6.56], [7.367, 7.208, 12.174], [5.702, 6.305, 5.551], [0.865, 0.285, 10.82], [4.692, 6.72, 9.952], [7.134, 6.383, 6.423], [2.357, 1.649, 12.992], [3.78, 4.45, 5.296], [2.109, 9.531, 5.435], [1.842, 8.138, 6.277], [5.511, 2.351, 7.95], [0.315, 6.317, 11.403], [2.535, 3.349, 7.25], [4.111, 5.93, 5.947], [8.748, 3.354, 10.448], [6.579, 3.515, 7.727], [0.841, 1.484, 13.459], [0.46, 1.515, 9.87], [4.959, 3.652, 11.512], [0.309, 7.833, 11.773], [8.449, 8.58, 9.918], [4.159, 5.885, 7.571], [8.142, 3.76, 7.449], [2.794, 3.078, 8.819], [3.186, 3.892, 16.819], [3.478, 4.1, 11.325], [8.605, 4.746, 13.389], [8.94, 2.442, 6.848], [2.239, 0.499, 6.134], [9.228, 8.556, 6.791], [8.087, 7.658, 6.021], [5.133, 6.892, 8.414], [8.111, 5.044, 6.424], [3.501, 2.99, 5.985], [4.367, 2.756, 9.018], [4.866, 2.257, 6.475], [10.295, 2.775, 10.629], [2.849, 6.98, 5.628], [2.451, 3.016, 12.044], [3.508, 9.333, 8.309], [3.264, 0.193, 7.415], [6.653, 6.576, 7.965], [2.259, 8.384, 7.846], [7.613, 7.337, 10.54], [9.934, 4.239, 14.092], [3.37, 5.643, 11.925], [2.266, 9.896, 11.011], [0.204, 7.961, 6.333], [2.647, 4.308, 9.868], [7.872, 2.009, 10.454], [5.969, 6.351, 12.284], [7.386, 8.69, 12.817], [4.432, 3.415, 15.876], [8.663, 4.085, 8.96], [6.787, 0.829, 10.146], [3.347, 9.849, 9.809], [8.433, 4.136, 11.81], [4.541, 6.782, 11.615], [1.852, 1.878, 9.204], [8.477, 6.362, 13.012], [9.102, 10.183, 6.539], [2.8, 1.732, 5.203], [9.939, 0.973, 8.768], [10.472, 8.229, 23.897], [5.21, 10.652, 20.682], [0.456, 1.035, 18.466], [6.972, 2.981, 23.899], [1.565, 3.361, 20.119], [1.725, 4.274, 24.271], [3.472, 1.506, 22.51], [5.372, 8.221, 19.761], [10.47, 9.48, 22.313], [3.472, 2.98, 23.897], [7.329, 0.596, 16.17], [10.555, 7.802, 20.444], [1.909, 0.633, 16.001], [8.619, 8.397, 17.477], [8.722, 1.835, 24.323], [3.472, 6.757, 22.511], [6.973, 6.756, 22.511], [8.72, 9.524, 24.271], [8.722, 5.644, 22.798], [2.206, 0.423, 20.666], [10.473, 6.758, 22.507], [1.721, 1.833, 24.321], [3.956, 1.167, 16.014], [4.697, 2.818, 19.982], [4.135, 9.714, 15.181], [10.175, 4.238, 19.943], [3.472, 8.23, 23.898], [5.222, 1.834, 24.323], [2.04, 8.141, 16.596], [8.466, 2.017, 17.126], [10.472, 1.507, 22.511], [4.165, 8.205, 12.173], [7.694, 10.296, 18.354], [5.223, 7.084, 24.323], [6.866, 6.55, 19.627], [6.971, 9.479, 22.315], [10.471, 4.231, 22.317], [8.516, 2.878, 20.021], [6.937, 9.696, 20.191], [9.078, 1.276, 18.914], [6.973, 8.229, 23.898], [6.833, 7.277, 17.767], [3.544, 1.79, 14.032], [5.218, 4.275, 24.272], [8.719, 4.276, 24.273], [7.373, 4.429, 14.365], [6.972, 1.507, 22.511], [1.801, 4.054, 15.96], [8.724, 7.083, 24.323], [5.222, 0.394, 22.798], [8.59, 0.27, 20.693], [1.962, 8.142, 20.55], [3.472, 4.23, 22.313], [2.852, 2.027, 19.639], [6.458, 3.642, 20.289], [1.721, 0.394, 22.796], [5.483, 5.467, 20.716], [5.222, 5.644, 22.799], [5.221, 9.524, 24.271], [8.721, 0.395, 22.798], [6.972, 4.229, 22.315], [9.813, 9.814, 16.496], [3.52, 9.337, 20.238], [1.72, 9.524, 24.269], [10.15, 4.172, 18.011], [8.662, 5.627, 20.67], [3.472, 9.478, 22.314], [10.472, 2.98, 23.899], [1.197, 9.813, 17.355], [1.721, 5.644, 22.799], [1.721, 7.084, 24.323], [3.146, 9.947, 18.378], [2.092, 8.976, 14.474], [9.371, 6.842, 16.579], [0.789, 4.487, 12.433], [2.881, 0.223, 12.252], [4.906, 8.596, 17.044], [7.248, 9.111, 15.93], [5.948, 1.271, 14.798], [10.56, 2.402, 15.826], [6.884, 4.723, 18.75], [3.354, 5.11, 19.962], [8.621, 1.048, 14.545], [9.43, 0.112, 12.844], [5.338, 9.95, 13.225], [1.908, 6.467, 9.802], [0.998, 6.122, 17.288], [10.509, 8.443, 18.582], [8.952, 7.868, 14.626], [5.543, 3.322, 13.775], [5.444, 0.452, 17.161], [0.715, 6.006, 19.868], [3.063, 2.423, 17.644], [8.023, 4.807, 16.801], [8.266, 8.088, 19.872], [3.303, 5.207, 17.725]]}, "run_times": ["melt and quench of 2 cells with the learned potential PET-MAD, 64 runs (168 atoms): 3,001 to 10,819 s each on 4 vCPUs (AMD EPYC, Intel Xeon).", "r²SCAN relaxation, 126 runs (168 atoms): 140 to 1,086 s each on 16 vCPUs (AMD EPYC, Intel Xeon).", "HSE06 single point, 4 runs (168 atoms): 629 to 934 s each on 16 vCPUs (AMD EPYC, Intel Xeon)."]}